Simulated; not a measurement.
{"formula": "LaCu2Si", "space_group": "P6_3/mmc", "property": "optical response and colour of a metal", "method": {"name": "r²SCAN", "program": "dft", "known_error": "In our tests on 21 metals, its reflectance near 633 nm missed the measured one by 4 percentage points in the median, but by 19 to 28 in copper, TiN and AuAl₂, and in an earlier test by 38 in VN."}, "notes": ["The spectrum is that of independent particles, without local fields or spin–orbit coupling. The free electrons' damping isn't calculated, but taken as 0.1 eV. The transitions between bands are smeared by 0.1 eV, and their lifetimes, which would smooth peaks and dips, are left out.", "A reflectance is a flat surface's at normal incidence, and the colour is that of its mirror reflection in daylight. They and ε are means over polarisations. The film is free-standing and has that mean ε, and the sunlight is AM1.5G. The sphere is far smaller than the wavelength, and a value for a range is a mean over photon energy. The dip is the lowest clear local minimum from 390 to 750 nm, and its place is only rough.", "r²SCAN puts the filled d bands of Cu too high, so any transitions from them begin too low, in a true metal by some tenths of an eV. These are the figures of the magnetic order that is given, and can change much with that order. The plasma energy and colour can be far off if the moments are false. r²SCAN misplaces the f levels of La, so the transitions from or to them are unreliable.", "The lowest plasmon is taken as the first energy at which ε₁ rises through zero with an ε₂ under 2, or under 5 if that zero is sharp. The strongest peak of energy loss can lie far higher. Over 8 eV ε₁ often grazes zero, so the plasmon can be many eV wide, and another zero could have counted. Its energy hasn't been tested against measurement."], "caution": "The crystal's structure or ground state is in some doubt; see the notes after the results.", "values": {"unscreened_plasma_energy_of_free_electrons_eV": 4.15, "least_unscreened_plasma_energy_over_polarisations_eV": 3.3, "polarisation_of_plasmon_and_onset": "across c", "lowest_plasmon_eV": 13.13, "interband_onset_eV": null, "reflectance_percent": {"450 nm": 44, "550 nm": 52, "633 nm": 48, "650 nm": 49}, "permittivity_at_633_nm": {"ε1": -0.24, "ε2": 14}, "dip_in_reflectance": {"wavelength_nm": 410, "reflectance_percent": 34}, "interband_ε2": {"0.5 eV": 32, "0.75 eV": 20, "1 eV": 34, "1.25 eV": 29, "1.5 eV": 20, "2 eV": 14, "3 eV": 7.4, "5 eV": 7.6}, "plasmonic_quality_−ε1/ε2_at_633_nm": 0.02, "colour_CIELAB": {"L*": 76, "a*": -8, "b*": 7, "C*": 11}, "sunlight_absorbed_by_an_opaque_piece_percent": 45, "daylight_through_a_10_nm_film_percent": 29, "width_of_hyperbolic_range_eV": 0.0, "absorption_of_a_small_sphere_in_water_um2_per_um3": {"400 to 700 nm": 21, "700 to 1350 nm": 6.5}, "mean_interband_ε2_from_800_to_2500_nm": 26}, "structure": {"cell": {"a": 4.12, "c": 10.125}, "sites": [["La", "2c", "1/3", "2/3", 0.25], ["Cu", "4f", "1/3", "2/3", 0.5484], ["Si", "2a", 0, 0, 0]], "relaxed_in": "r²SCAN", "starting_structure": "a calculated one from the Alexandria database"}, "ground_state": {"method": "r²SCAN", "program": "dft", "energy_above_hull_meV_per_atom": 83, "magnetic_order": "ferromagnetic", "kind_of_order_is_decided_in_this_method": false}, "notes_on_the_results": {"notes": ["The free electrons' plasma energy is 4.15 eV (4.5 across c and 3.3 along c). The plasmon is given for light polarised across c, where the crystal conducts best. That polarisation's ε₁ first rises through zero at 2.97 eV, but with an ε₂ of 7.2 that is too damped to count as a plasmon. The lowest zero that is sharp, or has little loss, is the plasmon at 13.13 eV.", "Up to 8 eV, the mean ε₂ of the transitions between bands has local peaks of 34 at 1.1 eV and 10 at 3.9 eV. For light polarised across c, the ε₂ of the transitions between bands is already over 1 at 0.3 eV, the lowest energy that is looked at, so no onset is given. A clear window, in which it stays under 1 just above the plasmon, is looked for only where the plasmon lies under 5 eV.", "At 633 nm, by axis, ε is −1.6 + 16i across c and 2.5 + 11i along c. Depending on the polarisation, it reflects 52% across c and 39% along c, a contrast of 12 points by the unrounded values.", "Between 0.5 and 5 eV, a small sphere of it in water absorbs with its most prominent peak at 2.85 eV, where its cross-section for each volume is 34 μm² per μm³ and ε is −1.8 + 7.3i for the polarisation that absorbs most. By 5 eV that cross-section has risen further, to 66. The sphere's plasmon needs ε₁ near −3.5 and a small ε₂.", "From 1.67 eV to 2.40 eV, ε₁ is negative for one polarisation and positive for another, and that is the widest of several such stretches. But to count as hyperbolic it has to be larger in size than ε₂ in both, and no such range is 0.05 eV wide. Within that stretch it comes nearest at 2.26 eV, where ε is −4.1 + 17i across c and 3.7 + 14i along c.", "The remaining notes are on the crystal's structure and ground state.", "DFT often gives a metal weak moments that the real one lacks, so this one's may not be real."]}, "run_times": {"this_property": ["r²SCAN single point with independent-particle optics (8 atoms, 720 k-points, 123 bands, k·p interpolation between the k-points, spin-polarised): 3.1 min on 4 vCPUs (Intel Xeon)."]}}